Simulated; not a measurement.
{"formula": "La3NiAg", "space_group": "C2/m", "property": "magnetic moments under pressure", "method": {"name": "r²SCAN, from cells of slightly less and more volume with the shape and atoms relaxed, at 0 K", "program": "dft", "known_error": "In our tests of r²SCAN on three strongly magnetic metals, the net moment's fall with pressure was within 12% of the measured one in two of them, but three times too small in YFe₂, and in 29 crystals whose d ln m/d ln V was 1 or more, another meta-GGA found no magnetic order in half, and typically differed by a factor of two in the rest."}, "notes": ["The remaining notes are on the crystal's structure and ground state.", "r²SCAN can give a metal moments that are too large, or that the real one lacks, and can choose the wrong order."], "structure": {"cell": {"a": 16.497, "b": 4.003, "c": 8.704, "beta": 95.84}, "sites": [["La", "4i", 0.0566, 0, 0.3054], ["La", "4i", 0.2427, 0, 0.6964], ["La", "4i", 0.3909, 0, 0.039], ["Ni", "4i", 0.216, 0, 0.0657], ["Ag", "4i", 0.4118, 0, 0.4186]], "relaxed_in": "r²SCAN", "starting_structure": "a calculated one from the Alexandria database"}, "values": {"log_moment_slope_with_log_volume": 1.41, "hydrostatic_bulk_modulus_GPa": 37.6}, "ground_state": {"method": "r²SCAN", "program": "dft", "energy_above_hull_meV_per_atom": 14, "magnetic_order": "ferromagnetic"}, "notes_on_the_results": {"notes": ["With 2% less and more volume (steps of 0.02 in ln V), and the shape and atoms relaxed, in the same magnetic order, the pressure changes by +0.78 and −0.72 GPa, which is a bulk modulus of 37.6 GPa. Each 1% of volume changes a by 0.41%, b by 0.27% and c by 0.33%, and the angles too.", "The integral of the spin density's size, which is 0.25 μB per atom, changes by −3.05% when squeezed and by +2.60% when stretched, so d ln m/d ln V is 1.41. The net moment changes by −0.030 and +0.030 μB per formula unit."]}, "run_times": {"this_property": ["r²SCAN relaxation in a fixed cell, 7 runs (10 atoms, 360 k-points, spin-polarised): from 59 s (2 steps) to 5.6 min (5 steps) on 16 vCPUs, summing to 20 min."]}}